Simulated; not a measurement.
{"formula": "Y2Ti2O5S2", "space_group": "I4/mmm", "property": "elastic stiffness", "method": {"name": "r²SCAN, from the stresses under strains of about 1% with the atoms relaxed, at 0 K", "program": "dft", "known_error": "In our tests of r²SCAN on semiconductors and insulators without moments, the bulk modulus was typically 6% from the measured one (167 crystals), and the shear modulus 4%, mostly too high (57)."}, "notes": ["The constants are the independent ones, in Voigt's notation, with x along a and y in the plane of a and b.", "The first three moduli are a polycrystal's, as Hill's means of Reuss's and Voigt's bounds, and they give the sound speeds and the Debye temperature. The hydrostatic bulk modulus is a single crystal's, in the limit of zero pressure. The minimum conductivity is Cahill's estimate of what vibrations alone would carry in the same solid fully disordered, at high temperature, and isn't the crystal's.", "An elastically stable crystal can still have unstable vibrations.", "The remaining notes are on the crystal's structure and ground state.", "The gap in r²SCAN is typically 20 to 30% too narrow, by our tests."], "structure": {"cell": {"a": 3.77, "c": 22.965}, "sites": [["Y", "4e", 0, 0, 0.3339], ["Ti", "4e", 0, 0, 0.0783], ["O", "2a", 0, 0, 0], ["O", "8g", 0, 0.5, 0.0991], ["S", "4e", 0, 0, 0.2047]], "relaxed_in": "r²SCAN", "starting_structure": "a calculated one from the Materials Project"}, "values": {"bulk_modulus_GPa": 142, "shear_modulus_GPa": 67.5, "young_modulus_GPa": 175, "poisson_ratio": 0.29, "elastically_stable": true, "elastic_constants_GPa": {"C11": 267, "C12": 87.8, "C13": 100, "C33": 183, "C44": 50.7, "C66": 112}, "density_g_per_cm3": 4.25, "hydrostatic_bulk_modulus_GPa": 140, "bulk_modulus_bounds_GPa": [140, 144], "shear_modulus_bounds_GPa": [63.5, 71.4], "universal_anisotropy_index": 0.65, "bulk_over_shear_modulus": 2.1, "young_moduli_along_x_y_z_GPa": [208, 208, 127], "linear_compressibilities_along_x_y_z_per_TPa": [1.84, 1.84, 3.45], "longitudinal_sound_speed_km_per_s": 7.39, "transverse_sound_speed_km_per_s": 3.98, "mean_sound_speed_km_per_s": 4.45, "debye_temperature_K": 539, "minimum_lattice_thermal_conductivity_W_per_m_K": 1.4}, "ground_state": {"method": "r²SCAN", "program": "dft", "energy_above_hull_meV_per_atom": 0, "magnetic_order": "none"}, "run_times": {"this_property": ["r²SCAN relaxation in a fixed cell for the elastic constants, 2 runs (11 atoms, 128 k-points, 6 steps): 12 to 16 s each on 16 vCPUs (AMD EPYC).", "r²SCAN relaxation in a fixed cell for the elastic constants, 3 runs (11 atoms, 128 k-points): from 13 s (1 step) to 26 s (5 steps) on 4 vCPUs (AMD EPYC), summing to 65 s.", "Together these used 12 vCPU-minutes."]}}